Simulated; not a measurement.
{"formula": "RbBe2F5", "space_group": "C2", "property": "second-order optical susceptibility", "method": {"name": "r²SCAN perturbation theory to third order, for the electrons at low frequency with the ions held", "program": "The DFT code, with our own scripts for the figures over directions", "known_error": "In our tests on 17 crystals with gaps over 1.5 eV in r²SCAN, a main entry was typically 15% from the one measured with infrared light and at worst 3 times it, in NaNO₂, and small entries were far rougher."}, "notes": ["The response has local fields but no excitons, and keeps r²SCAN's own gap, which is about 8.2 eV on its k-mesh, though a mesh can miss the band edges.", "d is half of χ⁽²⁾, in Voigt's notation with x along a, y along b and z normal to both. Symmetry, and Kleinman's at low frequency, gives the entries that aren't listed, and all change sign in the inverted crystal.", "A powder's d is Kurtz and Perry's root mean square over orientations, which ignores phase matching. The largest d is a size, without its sign.", "Miller's ratio is the powder's d over the cube of the mean linear susceptibility.", "The remaining notes are on the crystal's structure and ground state.", "The gap of a halide in r²SCAN is typically 25 to 35% too narrow, by our tests."], "values": {"powder_d_pm_per_V": 0.07, "largest_d_with_pump_and_harmonic_polarised_alike_pm_per_V": 0.11, "light_polarised_for_that_d": "at θ = 84° from z and φ = 42° from x", "d_pm_per_V": {"d16": 0.08, "d22": 0.06, "d23": -0.05, "d14": 0.02}, "refractive_indices_for_light_polarised": {"at θ = 1° from z and φ = 0° from x": 1.354, "along b": 1.356, "at θ = 89° from z and φ = 180° from x": 1.36}, "miller_ratio_pm_per_V": 0.116}, "measured": ["Measured on RbBe2F5 (phase not stated): refractive index 1.332 (mean index)."], "structure": {"cell": {"a": 8.184, "b": 4.474, "c": 6.157, "beta": 94.76}, "sites": [["Rb", "2a", 0, 0, 0], ["Be", "4c", 0.1657, 0.5839, 0.5885], ["F", "2b", 0, 0.7378, 0.5], ["F", "4c", 0.1622, 0.4804, 0.8179], ["F", "4c", 0.1967, 0.3265, 0.4248]], "relaxed_in": "r²SCAN", "starting_structure": "a calculated one from the Materials Project"}, "ground_state": {"method": "r²SCAN", "program": "dft", "energy_above_hull_meV_per_atom": 0, "magnetic_order": "none"}, "notes_on_the_results": {"notes": ["The remaining notes are on the crystal's structure and ground state.", "The crystal's relaxation began in space group P1 with 8 atoms in the primitive cell, and ended within 0.03 Å of the higher symmetry of space group C2."]}, "run_times": {"this_property": ["r²SCAN DFPT Raman tensors and χ⁽²⁾ with their ground state (8 atoms, 48 k-points): 3.4 min on 16 vCPUs (Intel Xeon)."]}}